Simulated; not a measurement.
{"formula": "CsVH2Br8", "space_group": "P-1", "property": "relaxed structure and formation energy", "method": {"name": "r²SCAN+rVV10", "program": "dft"}, "notes": ["The hull is built from a list of measured and predicted phases of these elements, in the same method. Most of those were relaxed by a learned potential and then loosely by DFT, which in a few left the potential's cell as it was.", "In our tests the cohesive energies of 22 transition metals missed by 0.4 eV per atom on average, and a compound carries its elements' errors in proportion.", "A label such as Br1 counts that element's sites, in the structure's order.", "The formation energy is relative to bcc Cs, bcc V, H₂ molecules and solid Br₂.", "Our list of phases has no other structure of this formula, so none was compared."], "caution": "Some of these results are doubtful; see the notes after them.", "values": {"formation_energy_eV_per_atom": -0.817, "energy_above_hull_meV_per_atom": 38, "cohesive_energy_eV_per_atom": 2.67, "band_gap_eV": 0.61, "gap_is_direct": false, "least_direct_gap_eV": 0.68, "density_g_per_cm3": 4.14, "volume_Å3_per_atom": 27.6, "magnetic_order": "none", "dimensions_of_bonding": 3, "is_polar": false, "nearest_neighbours_Å": {"H–Br": 1.46, "V–Br": 2.41, "Cs–Br": 3.71}, "neighbours": {"Cs": "12 Br at 3.71 to 3.97 Å [CsBr₁₂ cuboctahedron]", "V": "6 Br (2 at 2.41, 2 at 2.43 and 2 at 2.48 Å) [VBr₆ octahedron]", "H": "1 Br at 1.46 Å, facing 1 Br at 2.20 Å (Br–H···Br 170°)", "Br1": "1 V at 2.41 Å and 1 Cs at 3.74 Å", "Br2": "1 V at 2.43 Å and 2 Cs at 3.71 and 3.97 Å", "Br3": "1 H at 2.20 Å (bonded to another atom), 1 V at 2.48 Å and 1 Cs at 3.75 Å", "Br4": "1 H at 1.46 Å and 2 Cs at 3.72 Å (Cs–Br–Cs 119°)"}, "lowest_mixture_of_other_formulas": [{"formula": "Cs2VBr6", "space_group": "Fm-3m", "share_of_atoms": 0.375, "formation_energy_eV_per_atom": -1.528, "structure_is_by_analogy": true}, {"formula": "HBr", "space_group": "Cmc2_1", "share_of_atoms": 0.333, "formation_energy_eV_per_atom": -0.264, "structure_is_from": "the Materials Project"}, {"formula": "VBr3", "space_group": "R-3", "share_of_atoms": 0.167, "formation_energy_eV_per_atom": -1.164, "structure_is_by_analogy": true}, {"formula": "Br2", "share_of_atoms": 0.125}], "energy_above_that_mixture_meV_per_atom": 38}, "structure": {"cell": {"a": 6.55, "b": 6.414, "c": 9.118, "alpha": 88.81, "beta": 118.41, "gamma": 81.31}, "sites": [["Cs", "1a", 0, 0, 0], ["V", "1b", 0, 0, 0.5], ["H", "2i", 0.5329, 0.6289, 0.7103], ["Br", "2i", 0.0042, 0.3066, 0.3453], ["Br", "2i", 0.2993, 0.1072, 0.7559], ["Br", "2i", 0.312, 0.7905, 0.4546], ["Br", "2i", 0.6672, 0.5553, 0.8896]], "relaxed_in": "r²SCAN+rVV10", "before_relaxation": {"source": "a calculated one from the Alexandria database", "space_group": "P-1", "cell": {"a": 6.715, "b": 6.74, "c": 9.966, "alpha": 92.98, "beta": 102.27, "gamma": 90.94}, "sites": [["Cs", "1a", 0, 0, 0], ["V", "1b", 0, 0, 0.5], ["H", "2i", 0.3926, 0.7623, 0.7397], ["Br", "2i", 0.1321, 0.2267, 0.3551], ["Br", "2i", 0.154, 0.2153, 0.7007], ["Br", "2i", 0.317, 0.8059, 0.5259], ["Br", "2i", 0.4506, 0.7265, 0.8902]]}}, "notes_on_the_results": {"notes": ["DFT reaches this structure both by itself and after a learned potential has taken the relaxation's first steps. No distortion of lower symmetry was looked for, except any that an order of spins or orbitals brings, so the crystal may be unstable against one.", "With a gap as narrow as this crystal's, r²SCAN+rVV10 can put the wrong valley lowest, as it does in Ge.", "The crystal's relaxation moved far from the starting structure.", "The crystal's strongest bonds, judged by their lengths, formed layers before its relaxation, and now form a three-dimensional network. A bond that joins them, Cs–Br, has shortened from 6.18 to 3.72 Å.", "No lower state came from starting with parallel spins.", "The band gap is indirect, from a point near k = (−0.18, 0.38, 0.52) to Γ. The least direct gap lies at Γ. Here k is in the reciprocal axes of the conventional cell.", "At its size, the gap in r²SCAN+rVV10 is typically 20 to 40% too narrow, by our tests, and can be under half the real one."], "on_the_method": {"known_error": "On compounds with a large volume per atom in our tests, it missed measured formation enthalpies by 0.06 eV per atom and volumes by 1.7% on average. Its competing phases and elements may have used any of our builds. Put on one zero, their energies agreed within 0.13 meV per atom in nine of ten, but about one magnetic run in fifty ended in another state."}}, "run_times": {"relaxation_and_ground_state": ["The learned potential PET-OMat, first guess at the structure, which DFT may not use (12 atoms): 9 s on 4 vCPUs (AMD EPYC).", "r²SCAN+rVV10 single point, 6 runs (12 atoms): from 4 s (24 k-points, spin-polarised) to 13 s (144 k-points) on 16 vCPUs, summing to 52 s.", "r²SCAN+rVV10 single point (12 atoms, 45 k-points, light settings): 12 s on 4 vCPUs (Intel Xeon).", "r²SCAN+rVV10 relaxation, 4 runs (12 atoms): from 5 s (32 k-points, 2 steps) to 24 s (24 k-points, 13 steps) on 16 vCPUs, summing to 52 s.", "r²SCAN+rVV10 single point with band energies, 3 runs (12 atoms, 75 k-points): from 8 s (bands at 60 k-points) to 11 s (bands at 203 k-points) on 16 vCPUs (Intel Xeon), summing to 27 s.", "Together these used 36 vCPU-minutes."]}}